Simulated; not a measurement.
{"series": "Films of Re3N (space group P-6m2) with diffuse faces", "what_changes": "the face and the current's direction", "about": "These values are gathered from the members' own records, and the series may have further members that aren't given here. A pair of members is compared in the methods that have both. The methods disagree on it if two put it in opposite orders, each by more than any stated margin, and it's otherwise too close to tell if one is within that margin. Signs are counted likewise. A percentage is null where the mean size is within the margin. Agreement between methods doesn't show that they're right.", "quantities": [{"quantity": "the resistivity at 10 nm and 295 K, in µΩ cm", "methods_and_checks": ["Plane-wave PAW DFT, on perfect crystals, each at its functional's own 0 K lattice. Each film or square line is a flawless single crystal at 295 K, with the bulk's bands, and with walls that are assumed to scatter every electron diffusely. Grain boundaries, liners, surface states and confinement are left out, so the narrowest widths only show that model's limit. It's solved in the relaxation-time approximation, in which each state takes the transport time of the nearest patch of the Fermi surface in the bulk's full Boltzmann solution for scattering by phonons. A mean is over 192 evenly spread orientations, as for long grains in series. This model passed its lab check on elemental metals' films. With diffuse faces the main method differed from 16 measured rises in resistivity of thin single-crystal films, of 6 elemental metals and nearly all from one laboratory, by 39% on average (12 too low), where our limit for passing is 50%, and gave about half of the one magnet's. It differed from 12 less certain values by a factor of 1.5 on average. An earlier study of this model missed a stricter limit on more films. Lines are unchecked. No compound has a firm check. The indices count a conventional cell whose a, b and c are 2.81, 2.81 and 7.13 Å."], "members": [{"member": "(0001), with the current along [11-20]", "r²SCAN": 19.4, "PBEsol": 18.3, "RPBE": 21.0, "r²SCAN with spin–orbit coupling": 20.4}, {"member": "(0001), with the current at right angles to [11-20]", "r²SCAN": 19.4, "PBEsol": 18.3, "RPBE": 21.0, "r²SCAN with spin–orbit coupling": 20.4}, {"member": "(10-10), with the current along [-12-10]", "r²SCAN": 21.8, "PBEsol": 20.7, "RPBE": 23.5, "r²SCAN with spin–orbit coupling": 22.8}, {"member": "(10-10), with the current at right angles to [-12-10]", "r²SCAN": 12.2, "PBEsol": 11.0, "RPBE": 12.8, "r²SCAN with spin–orbit coupling": 13.4}, {"member": "(11-20), with the current along [1-100]", "r²SCAN": 22.3, "PBEsol": 20.9, "RPBE": 23.8, "r²SCAN with spin–orbit coupling": 23.2}, {"member": "(11-20), with the current at right angles to [1-100]", "r²SCAN": 12.2, "PBEsol": 11.0, "RPBE": 12.8, "r²SCAN with spin–orbit coupling": 13.4}, {"member": "(10-11), with the current along [-12-10]", "r²SCAN": 21.9, "PBEsol": 20.7, "RPBE": 23.6, "r²SCAN with spin–orbit coupling": 22.8}, {"member": "(10-11), with the current at right angles to [-12-10]", "r²SCAN": 14.4, "PBEsol": 13.2, "RPBE": 15.1, "r²SCAN with spin–orbit coupling": 15.5}], "agreement": {"margin": 0.2, "all methods": {"on_each_member's_sign": {"agree": 8, "disagree": 0}, "on_each_pair's_order": {"agree": 23, "disagree": 0, "too_close_to_tell": 5}}, "PBEsol against r²SCAN": {"on_each_member's_sign": {"agree": 8, "disagree": 0}, "on_each_pair's_order": {"agree": 23, "disagree": 0, "too_close_to_tell": 5}, "mean_difference": -1.19, "mean_absolute_difference_as_percent_of_the_mean_size": 6.6, "mean_absolute_difference_in_changes_between_members_as_percent_of_their_mean_size": 2.1}, "RPBE against r²SCAN": {"on_each_member's_sign": {"agree": 8, "disagree": 0}, "on_each_pair's_order": {"agree": 24, "disagree": 0, "too_close_to_tell": 4}, "mean_difference": 1.25, "mean_absolute_difference_as_percent_of_the_mean_size": 7.0, "mean_absolute_difference_in_changes_between_members_as_percent_of_their_mean_size": 11.3}, "r²SCAN with spin–orbit coupling against r²SCAN": {"on_each_member's_sign": {"agree": 8, "disagree": 0}, "on_each_pair's_order": {"agree": 25, "disagree": 0, "too_close_to_tell": 3}, "mean_difference": 1.04, "mean_absolute_difference_as_percent_of_the_mean_size": 5.8, "mean_absolute_difference_in_changes_between_members_as_percent_of_their_mean_size": 2.8}}}]}